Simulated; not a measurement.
{"reaction": "Sn(NHMe)4 → SnH(NHMe)3 + HN=CH2", "what": "β-Hydride elimination from NHMe in tetrakis(methylamido)tin, in the gas", "ligands": {"NHMe": "methylamido"}, "about": "Each species is calculated as one uncharged molecule in vacuum, in its lowest form found, whatever its form in a real solid, liquid or vapour. Molecules are chosen to fill series, and some have never been made.", "series": ["β-Hydride elimination from NHMe in M(NHMe)4, in the gas", "β-Hydride elimination from X in SnX4, in the gas", "β-Hydride elimination from NHMe in Sn(NHMe)Z3, in the gas"], "method": {"program": "The DFT code, in Gaussian basis sets, with all electrons and scalar relativity (X2C).", "structures": "Shapes, conformers and spins were searched with the learned potential OrbMol-v2. The lowest few of each spin were then relaxed in PBE0-D3(BJ), which also gave the harmonic vibrations. That used x2c-TZVPPall on C and H, and the energies' basis on other atoms.", "energies": "Single points on those structures, each with a search for lower electronic states, in x2c-TZVPPall (quadruple zeta from K on) with added diffuse functions, and with no counterpoise correction. Open shells are unrestricted, and so is a singlet where that lowers it. Each species has the spin that is lowest in ωB97M-V, which is the main method. ωB97M(2) is a double hybrid.", "CCSD(T)": "On restricted Hartree–Fock orbitals, in x2c-TZVPPall, plus MP2's change on going to x2c-QZVPPall with added diffuse functions. Hf to Hg instead have cc-pwCVTZ-PP and cc-pwCVQZ-PP, with core potentials. The valence is correlated, with any shells just under it, and the rest is frozen. It isn't extrapolated to a complete basis.", "thermal_terms": "An ideal gas at 1 bar, of rigid rotors with PBE0-D3(BJ)'s unscaled harmonic vibrations. The entropy of modes under about 100 cm⁻¹ is damped by Grimme's formula. Only one conformer counts, so entropies and free energies of floppy molecules are rough. All the methods share these terms, and the spin–orbit shift.", "charges_and_bond_orders": "Intrinsic charges and spin populations come from the DFT code's own form of intrinsic atomic orbitals, and bond orders are Wiberg–Mayer indices in similar orbitals.", "spin_orbit_coupling": "Its shift is that of self-consistent two-component PBE0, in a triple-zeta basis with spin–orbit core potentials on heavy atoms. A light degenerate radical has its first-order lowering instead, and a free F, Cl or Br atom has its hydride's shift plus that lowering (an atom's from the DFT code's built-in PBE atom)."}, "check_against_measurements": "This kind of step is unchecked, as the check had no such case. On 16 measured enthalpies of reductive elimination (of H2, CH4, SiH4 or a halogen, mostly from groups 13 and 14), ωB97M-V is off by a mean of 11 kJ/mol (3.7%), and passes the marks that were set beforehand.", "check_of_the_search": "Of 139 random reactions that were searched again, with 2.5 times the effort and other random starts, 0 of 263 species and 2 of 32 saddles came out over 4 kJ/mol lower. The largest fall in a barrier was 41 kJ/mol (13%). The reaction enthalpies moved by a mean of 0.1 kJ/mol (0.04%). That leaves out 1 whose repeat hadn't ended.", "products_less_reactants": {"enthalpy_at_298_K_kJ_per_mol": {"ωB97M-V": 109.1, "PBE0-D3(BJ)": 119.5, "r²SCAN-D4": 115.1, "ωB97M(2)": 111.8, "CCSD(T)": 108.8}, "agreement": "The 5 values agree on its sign. They span 11 kJ/mol, or 10% of ωB97M-V's.", "its_parts_kJ_per_mol": {"ωB97M-V electronic energy": 126.8, "spin–orbit shift": -0.1, "PBE0-D3(BJ) zero-point energy": -18.7, "heating to 298 K": 1.0}, "PBE0-D3(BJ)_entropy_at_298_K_J_per_mol_K": 172, "ωB97M-V_Gibbs_energy_at_1_bar_kJ_per_mol": {"298 K": 58, "500 K": 21, "700 K": -15}, "D3(BJ)_dispersion's_part_of_PBE0's_value_kJ_per_mol": 9.4}, "barrier": {"path": "One step, in the reactant's spin, in which a hydrogen moves from the ligand's β carbon to the centre, through a four-membered ring. No other mechanism was searched, and one may be faster.", "search": "It's the lowest found in 40 tries with the learned potential OrbMol-v2, refined in PBE0-D3(BJ). It was followed downhill to both sides in PBE0-D3(BJ) too.", "check_against_measurements": "This reaction counts as unchecked, as the check had too few cases like it. A check on 9 measured activation energies (of β-hydride elimination from alkyls of B, Al and Ga, and of the decay of SiH4, Si2H6 and GeH4) missed its marks, as only 5 gave a saddle in PBE0. With ωB97M-V added for such saddles, 9 of the same cases give one, and ωB97M-V is off by a mean of 10 kJ/mol (6.3%), and most on Si2H6, whose saddle lies under its products. Its changes between like molecules are 83% off, and too few are clear for a verdict.", "from_the_separate_reactants_to_the_saddle_without_tunnelling": {"enthalpy_at_298_K_kJ_per_mol": {"ωB97M-V": 232.4, "PBE0-D3(BJ)": 224.4, "r²SCAN-D4": 207.7, "ωB97M(2)": 234.9, "CCSD(T)": 234.0}, "agreement": "The 5 values agree on its sign. They span 27 kJ/mol, or 12% of ωB97M-V's.", "its_parts_kJ_per_mol": {"ωB97M-V electronic energy": 248.3, "spin–orbit shift": 0.1, "PBE0-D3(BJ) zero-point energy": -13.5, "heating to 298 K": -2.5}, "PBE0-D3(BJ)_entropy_at_298_K_J_per_mol_K": -8, "ωB97M-V_Gibbs_energy_at_1_bar_kJ_per_mol": {"298 K": 235, "500 K": 235, "700 K": 235}, "D3(BJ)_dispersion's_part_of_PBE0's_value_kJ_per_mol": -2.3}, "saddle_in_PBE0-D3(BJ)": {"imaginary_wavenumber_cm⁻¹": 793, "breaking": [{"bond": "C–H", "length_Å": 1.539, "order": 0.39}, {"bond": "Sn–N", "length_Å": 2.363, "order": 0.3}], "forming": [{"bond": "Sn–H", "length_Å": 1.916, "order": 0.37}], "moving_hydrogen's_intrinsic_charge_e": -0.15, "centre's_intrinsic_charge_e": 1.46, "atoms_Å": "Sn 0.000 0.000 0.000; C 0.379 -1.969 -2.266; N -0.086 -1.841 -0.898; H 0.061 -2.926 -2.693; H -0.063 -1.183 -2.883; H 1.469 -1.896 -2.386; H 0.284 -2.582 -0.320; C 1.627 1.965 -0.146; N 0.656 2.139 0.760; H 1.395 2.257 -1.170; H 1.757 0.495 -0.581; H 2.687 2.051 0.106; H 1.030 2.029 1.696; C 0.054 -1.850 2.405; N 0.135 -0.473 1.958; H 0.817 -2.450 1.903; H -0.915 -2.338 2.238; H 0.275 -1.906 3.475; H -0.405 0.153 2.535; C -2.419 0.430 -1.802; N -1.274 1.031 -1.151; H -2.643 0.941 -2.744; H -3.330 0.441 -1.191; H -2.208 -0.614 -2.039; H -1.455 1.938 -0.746"}}, "rates": {"method": "Transition-state theory for this one path, with no tunnelling or recrossing. It's capped where the step or its reverse would outrun the collisions of hard spheres 5 Å across. It's the forward rate alone, in the high-pressure limit, so a small molecule at a reactor's pressure can be far slower, and a surface far faster. The rates aren't checked against measurements, and an error of 10 kJ/mol changes one 8-fold at 300 °C. The methods share their entropies, whose error can be tenfold too, and isn't in the spread.", "200 °C": {"log10_of_the_rate_per_s": {"ωB97M-V": -12.9, "PBE0-D3(BJ)": -12.1, "r²SCAN-D4": -10.2, "ωB97M(2)": -13.2, "CCSD(T)": -13.1}, "spread_across_methods_in_powers_of_ten": 3.0, "in_ωB97M-V": {"set_by": "the saddle", "ΔH_kJ_per_mol": 232, "log10_of_the_prefactor_of_exp(−ΔH/RT)_per_s": 12.6}}, "300 °C": {"log10_of_the_rate_per_s": {"ωB97M-V": -8.3, "PBE0-D3(BJ)": -7.6, "r²SCAN-D4": -6.1, "ωB97M(2)": -8.6, "CCSD(T)": -8.5}, "spread_across_methods_in_powers_of_ten": 2.5, "in_ωB97M-V": {"set_by": "the saddle", "ΔH_kJ_per_mol": 232, "log10_of_the_prefactor_of_exp(−ΔH/RT)_per_s": 12.8}}, "400 °C": {"log10_of_the_rate_per_s": {"ωB97M-V": -5.1, "PBE0-D3(BJ)": -4.5, "r²SCAN-D4": -3.2, "ωB97M(2)": -5.3, "CCSD(T)": -5.2}, "spread_across_methods_in_powers_of_ten": 2.1, "in_ωB97M-V": {"set_by": "the saddle", "ΔH_kJ_per_mol": 231, "log10_of_the_prefactor_of_exp(−ΔH/RT)_per_s": 12.9}}}, "species": [{"species": "Sn(NHMe)4", "name": "tetrakis(methylamido)tin", "formula": "C4H16N4Sn", "spin": "singlet", "starts_relaxed": {"by the learned potential": 40, "by DFT, until clearly higher": 3}, "in_PBE0-D3(BJ)": {"bonds_to_the_centre": [{"ligand": "NHMe", "count": 4, "distances_Å": {"Sn–N": 2.019}, "bond_order": 0.8, "relaxed_force_constant_N_per_m": 264, "ligand's_intrinsic_charge_e": -0.38}], "angles_degrees": {"N–Sn–N": [103, 124]}, "centre's_charge_e": {"intrinsic": 1.51, "Bader": 2.17}, "dipole_moment_D": 0.0, "highest_filled_level_eV": -6.18, "orbital_gap_eV": 5.69, "zero_point_energy_kJ_per_mol": 565.6, "entropy_at_298_K_J_per_mol_K": 513, "strongest_harmonic_infrared_bands_[cm⁻¹,km/mol]": [[493, 342], [604, 111], [1113, 409], [2988, 426], [3050, 166]], "atoms_Å": "Sn 0.000 0.000 0.000; C 0.777 -1.652 -2.413; N 0.559 -1.676 -0.978; H 0.712 -2.661 -2.831; H -0.005 -1.057 -2.891; H 1.741 -1.226 -2.720; H 1.268 -2.207 -0.495; C 2.423 1.634 0.786; N 1.136 1.666 0.117; H 3.236 1.200 0.189; H 2.344 1.043 1.701; H 2.729 2.642 1.081; H 1.166 2.195 -0.742; C -0.500 0.294 2.970; N -0.094 -0.620 1.919; H -0.037 1.270 2.805; H -0.156 -0.062 3.946; H -1.584 0.457 3.039; H -0.509 -1.534 2.029; C -2.698 -0.276 -1.342; N -1.601 0.630 -1.057; H -3.283 0.081 -2.196; H -3.392 -0.429 -0.505; H -2.301 -1.257 -1.615; H -1.926 1.547 -0.788"}}, {"species": "SnH(NHMe)3", "name": "hydridotris(methylamido)tin", "formula": "C3H13N3Sn", "spin": "singlet", "starts_relaxed": {"by the learned potential": 40, "by DFT, until clearly higher": 3}, "in_PBE0-D3(BJ)": {"bonds_to_the_centre": [{"ligand": "H", "count": 1, "distances_Å": {"Sn–H": 1.713}, "bond_order": 0.87, "relaxed_force_constant_N_per_m": 214, "ligand's_intrinsic_charge_e": -0.17}, {"ligand": "NHMe", "count": 2, "distances_Å": {"Sn–N": 2.023}, "bond_order": 0.82, "relaxed_force_constant_N_per_m": 262, "ligand's_intrinsic_charge_e": -0.38}, {"ligand": "NHMe", "count": 1, "distances_Å": {"Sn–N": 2.013}, "bond_order": 0.82, "relaxed_force_constant_N_per_m": 275, "ligand's_intrinsic_charge_e": -0.37}], "angles_degrees": {"H–Sn–N": [108, 121], "N–Sn–N": [100, 101, 119]}, "centre's_charge_e": {"intrinsic": 1.3, "Bader": 1.98}, "dipole_moment_D": 0.93, "highest_filled_level_eV": -6.11, "orbital_gap_eV": 5.83, "zero_point_energy_kJ_per_mol": 441.8, "entropy_at_298_K_J_per_mol_K": 458, "strongest_harmonic_infrared_bands_[cm⁻¹,km/mol]": [[619, 133], [1120, 170], [1914, 195], [2988, 300], [3048, 128]], "atoms_Å": "Sn 0.000 0.000 0.000; H -0.234 -0.496 -1.623; C -0.784 2.502 1.508; N -0.668 1.900 0.192; H -1.671 2.189 2.075; H -0.807 3.594 1.432; H 0.093 2.242 2.104; H -1.456 2.127 -0.397; C 2.701 -0.988 0.957; N 1.850 0.172 0.775; H 2.101 -1.826 1.317; H 3.464 -0.791 1.717; H 3.217 -1.322 0.047; H 2.358 0.976 0.439; C -0.765 -1.261 2.644; N -0.758 -1.437 1.204; H -0.809 -2.230 3.153; H 0.164 -0.779 2.956; H -1.594 -0.648 3.022; H -1.596 -1.885 0.867"}}, {"species": "HN=CH2", "name": "methanimine", "formula": "CH3N", "smiles": "C=N", "spin": "singlet"}], "run_times": ["search over shapes, conformers and spins, with the learned potential OrbMol-v2, 3 runs (5 to 25 atoms): 16 to 342 s each on 4 vCPUs (AMD EPYC).", "PBE0-D3(BJ) relaxations and vibrations, in the DFT code, 2 runs (20 to 25 atoms): 318 to 646 s each on 8 vCPUs (AMD EPYC).", "single points in four functionals, with PBE0's charges and bond orders, in the DFT code, 3 runs (20 to 25 atoms): 181 to 266 s each on 8 vCPUs (AMD EPYC).", "PBE0-D3(BJ) relaxations and vibrations, in the DFT code (5 atoms): 31 s on 4 vCPUs (AMD EPYC).", "single points in four functionals, with PBE0's charges and bond orders, in the DFT code (5 atoms): 21 s on 4 vCPUs (AMD EPYC).", "PBE0 single points without and with spin–orbit coupling, in the DFT code, 3 runs (20 to 25 atoms): 15 to 30 s each on 8 vCPUs (AMD EPYC).", "CCSD(T) in a triple-zeta basis, and MP2 in a quadruple-zeta one, in the DFT code, 2 runs (25 atoms): 25 to 27 s each on one H200.", "CCSD(T) in a triple-zeta basis, and MP2 in a quadruple-zeta one, in the DFT code (20 atoms): 415 s on 16 vCPUs (AMD EPYC).", "PBE0 single points without and with spin–orbit coupling, in the DFT code (5 atoms): 6 s on 4 vCPUs (AMD EPYC).", "CCSD(T) in a triple-zeta basis, and MP2 in a quadruple-zeta one, in the DFT code (5 atoms): 10 s on 4 vCPUs (AMD EPYC).", "search for the saddle point, with the learned potential OrbMol-v2 (25 atoms): 1,276 s on 4 vCPUs (AMD EPYC).", "PBE0-D3(BJ) saddle search and vibrations, in the DFT code (25 atoms): 1,047 s on 8 vCPUs (AMD EPYC)."]}